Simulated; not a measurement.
{"formula": "CrNbSe5", "space_group": "P2_1/m", "property": "Bader charges", "method": {"name": "r²SCAN+rVV10, with Bader's analysis of the density", "program": "our DFT code", "known_error": "In our tests on over 100 crystals, our DFT code's and VASP's mean charges of an element differed by 0.01 e in the median, and by about 0.3 e at most, in perchlorates, where our DFT code's match a calculation with all the electrons."}, "notes": ["Sites are numbered by element in the order of the structure's list, and are given only where an element's atoms differ by 0.05 e or more.", "A Bader charge is not an oxidation state: in a salt it's usually smaller, and in an alloy it also counts how the atoms share the space.", "Our own script averages the atoms' charges, and gives any maximum of the density on a bond between two like atoms of a non-metal or metalloid to those atoms.", "Electrons between the atoms, as in an electride, count as an atom's unless the density has a maximum there.", "The remaining notes are on the crystal's structure and ground state.", "Without a U, r²SCAN+rVV10 can turn an insulating sulfide or selenide with moments into a metal, as r²SCAN did GaV₄S₈ in our tests, though most such metals had no gap in HSE06 either.", "r²SCAN+rVV10 can give a metal moments that are too large, or that the real one lacks, and can choose the wrong order."], "caution": "The crystal's structure or ground state is in some doubt; see the notes after the results.", "structure": {"cell": {"a": 9.153, "b": 3.539, "c": 10.469, "beta": 116.8}, "sites": [["Cr", "2e", 0.0736, 0.25, 0.3949], ["Nb", "2e", 0.7645, 0.25, 0.8619], ["Se", "2e", 0.019, 0.25, 0.1347], ["Se", "2e", 0.1393, 0.25, 0.6513], ["Se", "2e", 0.3356, 0.25, 0.0041], ["Se", "2e", 0.4757, 0.25, 0.2579], ["Se", "2e", 0.7201, 0.25, 0.5856]], "relaxed_in": "r²SCAN+rVV10", "starting_structure": "a calculated one from the Materials Project"}, "values": {"mean_charges_e": {"Cr": 1.24, "Nb": 1.66, "Se": -0.58}, "charges_of_unlike_sites_e": {"Se1": -0.79, "Se2": -0.76, "Se3": -0.35, "Se4": -0.28, "Se5": -0.72}, "mean_basin_volumes_Å3": {"Cr": 10.4, "Nb": 12.9, "Se": 25.6}}, "ground_state": {"method": "r²SCAN+rVV10", "program": "our DFT code", "energy_above_hull_meV_per_atom": 0, "magnetic_order": "ferromagnetic", "kind_of_order_is_decided_in_this_method": false}, "notes_on_the_results": {"notes": ["The remaining notes are on the crystal's structure and ground state.", "The magnetic order is undecided, since the lowest states are too close to rank with confidence."]}, "run_times": {"this_property": ["Our DFT code, r²SCAN+rVV10 single point with Bader charges (14 atoms, 384 k-points, spin-polarised): 87 s on 16 vCPUs (AMD EPYC)."]}}